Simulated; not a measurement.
{"formula": "SrCo2Ge2", "space_group": "I4/mmm", "property": "dilute substitutional solute", "of": {"solute": "Ba"}, "method": {"name": "r²SCAN supercell, relaxed in a fixed cell and corrected for its strain", "program": "dft", "known_error": "In pure non-magnetic metals, plain r²SCAN missed 22 measured heats of solution by 0.13 eV on average and up to 0.5, 32 changes of volume by 0.6 Å³ and up to 3.8, with transition metals' the worst, and 18 bindings with a vacancy by 0.07 eV and up to 0.2, and all three heats at saturation were 0.3 to 0.7 eV too high; no compound was checked; no magnet was checked in this functional."}, "notes": ["One atom of Ba took the place of one of Sr or Ge or Co in an antiferromagnetic supercell of 60 atoms that repeats every 10.7 Å, and the atoms were relaxed in the fixed cell. Each of three unlike sites was calculated.", "The remaining notes are on the crystal's structure and ground state.", "r²SCAN can give a metal moments that are too large, or that the real one lacks, and can choose the wrong order."], "caution": "Some of these results are doubtful; see the notes after them.", "values": {"replaces": "Sr", "heat_of_solution_from_its_element_eV": -0.95, "chemical_potential_of_the_replaced_atom_for_that_heat_from_its_element_eV": -1.39, "heat_of_solution_at_saturation_eV": 0.52, "change_of_volume_Å3_per_solute_atom": 9.0}, "structure": {"cell": {"a": 4.095, "c": 10.686}, "sites": [["Sr", "2a", 0, 0, 0], ["Co", "4d", 0, 0.5, 0.25], ["Ge", "4e", 0, 0, 0.3599]], "relaxed_in": "r²SCAN", "starting_structure": "a calculated one from the Materials Project"}, "ground_state": {"method": "r²SCAN", "program": "dft", "energy_above_hull_meV_per_atom": 0, "magnetic_order": "antiferromagnetic"}, "notes_on_the_results": {"notes": ["Its heat of solution on Sr is −0.95 eV, counted from bcc Ba (space group Im-3m), so dissolving it gives off heat. That is for the growth of the host that favours the solute most, with a chemical potential, counted from the element at 0 K, of −1.39 eV for Sr, in equilibrium with solid CoGe (structure by analogy). The heat would be 3.18 eV on Ge and 4.31 eV on Co, in the growth that favours each. So those differences needn't be site preferences. The Ba prefers the site of Sr to that of Ge by 4.29 eV where the host is grown poorest in Sr, the site of Sr to that of Ge by 3.81 eV where it is poorest in Ge, and the site of Sr to that of Ge by 4.33 eV where it is poorest in Co. At saturation the heat on Sr is 0.52 eV, with chemical potentials, counted from the elements at 0 K, of −1.16 eV for Ba and −1.08 eV for Sr, in equilibrium with elemental Co and solid BaGe₂ from the Materials Project. The higher the heat at saturation, the less dissolves.", "With the Ba on Sr, relaxing moves the nearest atoms: 10 Ge by 0.05 Å outwards on average; 8 Co by 0.05 Å outwards. The Ba stays on the site, and as nearest neighbours has 10 Ge at 3.31 to 3.87 Å and 8 Co at 3.41 Å. By the cell's stress and the host's bulk modulus, each atom of Ba would swell the crystal by 9.0 Å³, or 50% of a mean atom's volume. For the fixed cell's strain, 0.01 eV has been taken off its energy there. The Ba has next to no moment.", "On Ge the Ba would change the volume by +26.4 Å³, and has 4 Co at 2.76 Å and 1 Ge at 3.29 Å. On Co it would change the volume by +31.5 Å³, ends 0.56 Å off the site, and has 4 Ge at 2.77 to 2.95 Å, 4 Co at 3.00 to 3.06 Å and 2 Sr at 3.18 to 3.20 Å.", "No site between the atoms was calculated. Each cell was relaxed again after the Ba had been pushed 0.3 Å off its place, so that no symmetry could hold it. That lowered the cell's energy by 0.04 eV for the lone Ba on Co, and the results above are for that form. A lower form may still have been missed. Zero-point motion and the entropy of vibrations are left out.", "The remaining notes are on the crystal's structure and ground state.", "In its magnetic order, a distortion strains the crystal by up to 0.3%, which is averaged out in the structure that is given."]}, "run_times": {"this_property": ["Choice of a supercell: 3 s on 16 vCPUs (AMD EPYC).", "r²SCAN single point, 7 runs (spin-polarised): from 34 s (10 atoms, 864 k-points) to 18 min (60 atoms, 144 k-points) on 16 vCPUs (AMD EPYC), summing to 43 min.", "r²SCAN relaxation in a fixed cell, 10 runs (60 atoms, 16 k-points, spin-polarised): from 74 s (4 steps) to 5.9 min (7 steps) on 16 vCPUs (AMD EPYC), summing to 30 min.", "Together these used 20 vCPU-hours.", "Its runs, timed or not, include those on the perfect crystal, but not any shared ones behind its elements' energies and its competing phases."]}}